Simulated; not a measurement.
{"formula": "TcHICl6", "space_group": "P1", "property": "effective masses", "method": {"name": "r²SCAN+rVV10 without spin–orbit coupling or phonons, as the bare bands' conductivity masses, averaged over each edge's carriers at 300 K", "program": "The DFT code and BoltzTraP2 26.3.1"}, "notes": ["A carrier's mass is the harmonic mean over directions.", "The distance to the next band is the least at one k-point, among the states within 0.1 eV of the edge.", "Spin–orbit coupling on its heavy atoms can change the masses markedly.", "The moments are held in their order, which a real crystal may have lost at 300 K. Another order, even of nearly the same energy, can halve or double a heavy mass.", "Values are capped at 50 mₑ. A heavier mass is only rough, and the interpolation's noise can make it far too light.", "The remaining notes are on the crystal's structure and ground state.", "Without a U, the gap in r²SCAN+rVV10 of a compound with moments on an open d shell can be several times too narrow.", "r²SCAN+rVV10 can choose the wrong magnetic order, or give one to a crystal that really has none."], "caution": "Some of these results are doubtful; see the notes after them.", "structure": {"cell": {"a": 6.127, "b": 6.145, "c": 7.658, "alpha": 87.74, "beta": 84.48, "gamma": 59.97}, "sites": [["Tc", "1a", 0, 0, 0], ["H", "1a", 0.4982, 0.0185, 0.0273], ["I", "1a", 0.829, 0.3233, 0.5044], ["Cl", "1a", 0.0195, 0.7139, 0.8127], ["Cl", "1a", 0.2452, 0.7205, 0.1974], ["Cl", "1a", 0.336, 0.0162, 0.8433], ["Cl", "1a", 0.6249, 0.0199, 0.1694], ["Cl", "1a", 0.6918, 0.341, 0.8318], ["Cl", "1a", 0.9462, 0.3474, 0.1772]], "relaxed_in": "r²SCAN+rVV10", "starting_structure": "a calculated one from the Alexandria database"}, "values": {"electron_mass_mₑ": 22, "electron_masses_by_direction_mₑ": {"at 18° from [1−11]": 11, "at 6° from [110]": 28, "at 25° from [1−10]": "over 50"}, "electron_density_of_states_mass_mₑ": 12, "effective_density_of_conduction_states_at_300_K_per_cm3": 1.1e+21, "distance_to_the_next_conduction_band_of_its_spin_eV": 0.06, "hole_mass_mₑ": 17, "hole_masses_by_direction_mₑ": {"at 14° from [01−1]": 9.2, "at 22° from [1−1−1]": 19, "at 10° from [111]": "over 50"}, "hole_density_of_states_mass_mₑ": 12, "effective_density_of_valence_states_at_300_K_per_cm3": 1e+21, "distance_to_the_next_valence_band_of_its_spin_eV": 0.08}, "ground_state": {"method": "r²SCAN+rVV10", "program": "dft", "energy_above_hull_meV_per_atom": 35, "magnetic_order": "antiferromagnetic"}, "notes_on_the_results": {"notes": ["Electrons: 11.3 mₑ at 18° from [1−11], 27.9 at 6° from [110] and 91 at 25° from [1−10], with a harmonic mean of 22.2. Their density-of-states mass, with all bands and valleys, is 12.1 mₑ. At the edge's own wavevector, the next band of its spin lies 0.17 eV higher. Among the states within 0.1 eV of the edge, that vertical distance falls to about 0.06 eV.", "Holes: 9.21 mₑ at 14° from [01−1], 19.1 at 22° from [1−1−1] and 58 at 10° from [111], with a harmonic mean of 16.8. Their density-of-states mass, with all bands and valleys, is 12.0 mₑ. At the edge's own wavevector, the next band of its spin lies 0.24 eV lower. Among the states within 0.1 eV of the edge, that vertical distance falls to about 0.08 eV.", "The magnetic cell is twice as large as the crystal's primitive cell. That folds the bands, so the next band can be the same one, brought from another wavevector."], "on_the_method": {"known_error": "We have no test on magnets or on bands as narrow as its electrons' and holes', whose masses depend strongly on the functional, and whose real carriers often hop as small polarons."}}, "run_times": {"this_property": ["r²SCAN+rVV10 single point with band energies, 5 runs (18 atoms, 84 k-points, spin-polarised): from 25 s (bands at 61 k-points) to 4.8 min (bands at 303 k-points) on 16 vCPUs, summing to 9.2 min.", "BoltzTraP2, band interpolation and Boltzmann transport (18 atoms, 16 bands, 324 irreducible k-points): 4 s on 4 vCPUs (Intel Xeon).", "Together these used 2.5 vCPU-hours."]}}